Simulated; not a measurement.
{"formula": "CaSbF5", "space_group": "Cc", "property": "large polarons", "method": {"name": "r²SCAN, by Fröhlich's model and Feynman's solution of it, from the band masses, the Born charges and the vibrations at Γ", "program": "dft", "known_error": "In our tests on six simple semiconductors and halides, the electrons' coupling lay within 20% of the value that follows from measurements in five (listed by Devreese, arXiv:cond-mat/0004497) and was half of it in CuCl (whose measured phonon we took from memory), and holes, edges of d or f bands and compounds of Pb, Bi or Po weren't tested."}, "notes": ["Spin–orbit coupling is left out. Where the edge is made of the p, d or f levels of Sb, it can change a mass severalfold, and the other values change with the mass.", "Masses are in electron masses, at the polar phonons' energy from each band edge, and α is the Fröhlich coupling. The model leaves out short-range forces, which can trap a carrier whatever its α.", "Here k is in the reciprocal vectors of the cell that is given.", "The remaining notes are on the crystal's structure and ground state.", "The gap of a halide in r²SCAN is typically 25 to 35% too narrow, by our tests."], "caution": "Some of these results are doubtful; see the notes after them.", "values": {"electron_frohlich_coupling": null, "electron_polaron_binding_meV": null, "electron_polaron_mass_m_e": null, "hole_frohlich_coupling": null, "hole_polaron_binding_meV": null, "hole_polaron_mass_m_e": null, "mean_longitudinal_polar_phonon_meV": 52}, "structure": {"cell": {"a": 8.474, "b": 6.853, "c": 8.443, "beta": 108.54}, "sites": [["Ca", "4a", 0, 0.004, 0], ["Sb", "4a", 0.013, 0.4553, 0.7748], ["F", "4a", 0.0238, 0.1218, 0.7555], ["F", "4a", 0.2315, 0.4982, 0.9798], ["F", "4a", 0.2614, 0.0775, 0.1513], ["F", "4a", 0.4438, 0.1604, 0.4586], ["F", "4a", 0.4496, 0.2149, 0.8578]], "relaxed_in": "r²SCAN", "starting_structure": "a calculated one from the Materials Project"}, "ground_state": {"method": "r²SCAN", "program": "dft", "energy_above_hull_meV_per_atom": 61, "magnetic_order": "none"}, "notes_on_the_results": {"notes": ["ε∞ is 2.34 and ε₀ is 7.32, and 1/ε∞ − 1/ε₀, as a mean over directions, is 0.287. The longitudinal polar modes that screen most lie between 32 and 68 meV.", "Electrons, at the zone-boundary point k = (0.5, 0.5, 0): the conductivity mass is 1.1, and α uses ⟨√m⟩² = 1.1. Summed over the polar modes, α is 4.91, and with a mean phonon of 52 meV the length √(ħ/2mω) is 8.3 Å. The polaron is bound by 274 meV, and its mass is 4.3. None of these numbers for the electrons counts as a value, since in r²SCAN another valley, or a flat stretch of the band, lies within 0.05 eV of their edge, and the model leaves that out.", "Holes, at the zone-boundary point k = (1, 0, 0): the conductivity mass is 5.2, and α uses ⟨√m⟩² = 13. Summed over the polar modes, α is 17.11, and with a mean phonon of 53 meV the length √(ħ/2mω) is 2.3 Å. The polaron is bound by 1810 meV, and its mass is 46000. With the band's anisotropy, the coupling is taken to add to the polaron's mass as α = 26.30 would in a round band. By direction and band, the masses run from about 2.2 to 470 or more, so one mass stands for them only roughly. The polaron's binding and mass are unsure, since so strongly coupled a carrier may well trap itself and hop, which a large polaron's model doesn't describe. None of these numbers for the holes counts as a value, since in some directions their band turns back short of the energy at which its mass is fitted, which can make the conductivity mass several times too light.", "The remaining notes are on the crystal's structure and ground state.", "The crystal's relaxation began in space group P1 with 14 atoms in the primitive cell, and ended within 0.03 Å of the higher symmetry of space group Cc.", "Another structure of this formula, one from the Materials Project in space group Cmcm, lies 51 meV per atom below the crystal."]}, "run_times": {"this_property": ["r²SCAN DFPT Γ-point phonons, permittivity and Born charges with their ground state (14 atoms, 48 k-points): 13 min on 16 vCPUs (AMD EPYC).", "r²SCAN single point with band energies, 4 runs (14 atoms, 48 k-points): from 10 s to 19 s (both of those: bands at 60 k-points) on 16 vCPUs, summing to 60 s.", "r²SCAN single point with band energies, 3 runs (14 atoms, 48 k-points): from 9 s (bands at 1 k-point) to 23 s (bands at 7 k-points) on 4 vCPUs (AMD EPYC), summing to 45 s.", "Together these used 3.8 vCPU-hours."]}}